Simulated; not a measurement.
{"formula": "LiGaAs2O7", "space_group": "C2", "property": "spin–orbit splittings at the band edges", "method": {"name": "r²SCAN with spin–orbit coupling", "program": "dft", "known_error": "In our tests on 11 semiconductors with no atom heavier than tellurium, r²SCAN's split-off energies were typically 5% under the measured ones (in Carrier and Wei, arXiv:cond-mat/0403409), while its gaps are usually too narrow, and its spin splittings have had only one test against measurement (Sakano et al., arXiv:1205.3005)."}, "notes": ["The bands, and so the gap, were made self-consistent with spin–orbit coupling, with no atom moved.", "Coordinates of k are in the reciprocal axes of the conventional cell.", "The remaining notes are on the crystal's structure and ground state.", "The gap in r²SCAN is typically 20 to 30% too narrow, by our tests."], "values": {"r²SCAN_gap_without_the_coupling_eV": 3.77, "r²SCAN_gap_with_the_coupling_eV": 3.77, "valence_top_at": "near k = (0.1, 0, 0.43)", "conduction_bottom_at": "Γ", "valence_spin_splitting_meV": 0, "valence_spin_splitting_coefficient_α_eV_Å": "under 0.05", "conduction_spin_splitting_meV": 0, "conduction_spin_splitting_coefficient_α_eV_Å": "under 0.05"}, "structure": {"cell": {"a": 6.654, "b": 8.191, "c": 4.703, "beta": 104.17}, "sites": [["Li", "2a", 0, 0, 0], ["Ga", "2a", 0, 0.3752, 0], ["As", "4c", 0.2151, 0.7152, 0.4065], ["O", "2b", 0, 0.8014, 0.5], ["O", "4c", 0.1067, 0.1946, 0.2736], ["O", "4c", 0.1631, 0.5308, 0.2633], ["O", "4c", 0.25, 0.3578, 0.8336]], "relaxed_in": "r²SCAN", "starting_structure": "a calculated one from the Materials Project"}, "ground_state": {"method": "r²SCAN", "program": "dft", "energy_above_hull_meV_per_atom": 0, "magnetic_order": "none"}, "notes_on_the_results": {"notes": ["Without the coupling, neither edge is a threefold level that lies clear of the other bands, so no split-off energy is given.", "Spins at the valence edge: the band's two branches lie within 1 meV of each other. Near the zone-boundary point k = (0, 0, 0.5) they have no splitting that is linear in k, or one with a coefficient under 0.05 eV Å.", "Spins at the conduction edge: the band's two branches lie within 1 meV of each other. Near Γ they have no splitting that is linear in k, or one with a coefficient under 0.05 eV Å."]}, "run_times": {"this_property": ["r²SCAN+SOC single point with band energies (11 atoms, 80 k-points, with a search for the band edges over many further k-points): 12 s on 16 vCPUs (AMD EPYC)."]}}